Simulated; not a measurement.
{"formula": "BaSrMnWO6", "space_group": "F-43m", "property": "infrared spectrum", "method": {"name": "r²SCAN+U (U = 1.7 eV on Mn and 3 eV on W), from the harmonic vibrations at Γ and the Born charges, with those charges from Berry phases, and with the electronic permittivity in HSE06", "program": "dft", "known_error": "In our tests of r²SCAN on 200 measured infrared and Raman lines of 41 crystals, half of the frequencies were within 1.6% and nine in ten within 7%, soft ones worst, but no intensity was compared with a measurement; none of those tests was on a magnet."}, "notes": ["In our tests HSE06's electronic permittivity was 5% below the measured one in MnO, and 7 to 25% below PBEsol+U's in four oxides.", "By symmetry, the optical modes are A1 + E, seen in Raman spectra alone; 6T2, seen in both Raman and infrared spectra; and 2T1, seen in neither.", "Only a few kinds of bond are examined in naming a mode's motion, so it may also stretch others.", "The magnetic order has less symmetry than the atoms, and the modes are averaged over its domains, so any splitting that it causes is left out.", "The lines are at their harmonic, transverse frequencies, and a negative one is imaginary. Stability away from Γ wasn't calculated. Intensities are areas, averaged over directions and for a mole of the formula as it's written. A relative one has the largest as 100, and is null where symmetry forbids the line. Only the main shares of the kinetic energy are given.", "The values leave out spin–orbit coupling.", "The remaining notes are on the crystal's structure and ground state.", "In our tests on oxides of divalent Mn or Ni, the gap in r²SCAN with a U was mostly too narrow, by up to 1.8 eV.", "r²SCAN+U can choose the wrong magnetic order, or give one to a crystal that really has none."], "values": {"infrared_active_lines": 6, "strongest_line_cm-1": null, "as_calculated_for_the_unstable_structure": {"strongest_line_cm-1": 601, "its_intensity_km_per_mol": 4163, "total_intensity_km_per_mol": 10679, "highest_polar_longitudinal_frequency_cm-1": 743, "lines": [{"frequency_cm-1": -113, "symmetry": "T1", "relative_intensity": null, "raman_active": false, "kinetic_energy": "O 100%"}, {"frequency_cm-1": 71, "symmetry": "T2", "relative_intensity": 32, "raman_active": true, "kinetic_energy": "Sr 75%, O 18%"}, {"frequency_cm-1": 125, "symmetry": "T2", "relative_intensity": 10, "raman_active": true, "kinetic_energy": "Ba 75%"}, {"frequency_cm-1": 197, "symmetry": "T2", "relative_intensity": 67, "raman_active": true, "kinetic_energy": "Mn 69%, O 26%"}, {"frequency_cm-1": 208, "symmetry": "T1", "relative_intensity": null, "raman_active": false, "kinetic_energy": "O 100%"}, {"frequency_cm-1": 285, "symmetry": "T2", "relative_intensity": 46, "raman_active": true, "kinetic_energy": "W 45%, O 35%, Mn 19%"}, {"frequency_cm-1": 420, "symmetry": "T2", "relative_intensity": 2, "raman_active": true, "kinetic_energy": "O 99%"}, {"frequency_cm-1": 583, "symmetry": "E", "relative_intensity": null, "raman_active": true, "kinetic_energy": "O 100%", "motion": "stretches W–O"}, {"frequency_cm-1": 601, "symmetry": "T2", "relative_intensity": 100, "raman_active": true, "kinetic_energy": "O 97%", "motion": "stretches W–O"}, {"frequency_cm-1": 837, "symmetry": "A1", "relative_intensity": null, "raman_active": true, "kinetic_energy": "O 100%", "motion": "stretches W–O"}]}}, "structure": {"cell": {"a": 8.142}, "sites": [["Ba", "4a", 0, 0, 0], ["Sr", "4b", 0.5, 0.5, 0.5], ["Mn", "4c", 0.25, 0.25, 0.25], ["W", "4d", 0.75, 0.75, 0.75], ["O", "24g", 0.5141, 0.25, 0.25]], "relaxed_in": "r²SCAN+U (U = 1.7 eV on Mn and 3 eV on W)", "starting_structure": "a calculated one from the Materials Project"}, "ground_state": {"method": "r²SCAN+U", "program": "dft", "energy_above_hull_meV_per_atom": 19, "magnetic_order": "antiferromagnetic"}, "notes_on_the_results": {"notes": ["No line or strength counts as a value, since the structure is unstable.", "The Born charges, as means over directions and each element's atoms, are 2.79 for Ba, 2.61 for Sr, 3.00 for Mn, 7.34 for W and −2.62 for O. A line's dipole needn't follow from the mean Born charges, since their principal values run from −4.22 to −1.74 for O. A flat surface's strongest phonon polariton, at which the permittivity is −1, lies at 712 cm⁻¹.", "An imaginary frequency means that in r²SCAN+U the crystal would distort along that vibration. Moving the atoms along the vibration at 113i cm⁻¹ would lower the space group to I-4, R3 or Cm, or further, depending on how its components are combined."]}, "run_times": {"this_property": ["r²SCAN+U finite-difference Γ-point phonons with their ground state (20 atoms, 64 k-points, spin-polarised): 5.8 min on 16 vCPUs (AMD EPYC).", "r²SCAN+U single point with Berry-phase polarisation, 17 runs (20 atoms, 5×5×5 k-mesh, spin-polarised): 15 to 34 s each on 16 vCPUs (AMD EPYC), summing to 7.3 min.", "HSE06 single point (20 atoms, 25 k-points, spin-polarised): 45 s on 16 vCPUs (AMD EPYC).", "HSE06 DFPT permittivity and Born charges with their ground state (20 atoms, 25 k-points, further k-points of its own for the field's response, spin-polarised): 4.4 min on 32 vCPUs (AMD EPYC).", "Together these used 6.0 vCPU-hours."]}}